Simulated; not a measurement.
{"formula": "Sr3In2Sn", "space_group": "Cmmm", "property": "plasma frequency and Fermi velocity", "method": {"name": "r²SCAN", "program": "The DFT code and BoltzTraP2 26.3.1", "known_error": "In our tests on 28 metals, its plasma frequencies missed the measured ones by 13% in the median and were mostly too high, most of all in the magnets Fe and FeSn, at 1.7 and 2.6 times the measured."}, "notes": ["BoltzTraP2 interpolated the bands from 456 irreducible k-points. The sums over the Fermi surface are at 300 K, without spin–orbit coupling. The plasma frequency is Drude's, unscreened. All electrons are taken to have one mean free path λ, which isn't calculated. Correlations that make electrons heavier are left out."], "structure": {"cell": {"a": 5.756, "b": 17.725, "c": 3.913}, "sites": [["Sr", "2a", 0, 0, 0], ["Sr", "4i", 0, 0.3405, 0], ["In", "4j", 0, 0.1814, 0.5], ["Sn", "2c", 0.5, 0, 0.5]], "relaxed_in": "r²SCAN", "starting_structure": "a calculated one from the Alexandria database"}, "values": {"plasma_frequency_eV": 3.72, "rms_fermi_velocity_1e5_m_per_s": 7.81, "resistivity_times_mean_free_path_1e-16_ohm_m2": 29.1, "lowest_plasma_frequency_eV": 2.44, "highest_plasma_frequency_eV": 5.07, "resistivity_times_mean_free_path_along_best_axis_1e-16_ohm_m2": 17.0, "resistivity_times_mean_free_path_along_worst_axis_1e-16_ohm_m2": 58.8}, "ground_state": {"method": "r²SCAN", "program": "dft", "energy_above_hull_meV_per_atom": 96, "magnetic_order": "none"}, "notes_on_the_results": {"notes": ["The plasma frequency is 5.07 eV along c, 3.15 along a and 2.44 along b, with a root mean square of 3.72. On their own k-mesh, these sums have 0.29 states per eV and atom at the Fermi level.", "The resistivity times λ is 17.0 × 10⁻¹⁶ Ω m² along c, 36.5 along a and 58.8 along b, with a harmonic mean of 29.1."]}, "run_times": {"this_property": ["r²SCAN single point with band energies (6 atoms, 240 k-points, bands at 70 k-points): 16 s on 4 vCPUs (AMD EPYC).", "r²SCAN single point with band energies, 4 runs (6 atoms, 240 k-points): from 10 s (bands at 190 k-points) to 13 s (bands at 320 k-points) on 16 vCPUs (AMD EPYC), summing to 46 s.", "BoltzTraP2, band interpolation and Boltzmann transport, 3 runs (6 atoms, 5 bands): from 7 s (70 irreducible k-points) to 8 s (456 irreducible k-points) on 4 vCPUs (AMD EPYC), summing to 23 s.", "Together these used 15 vCPU-minutes."]}}